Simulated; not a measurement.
{"formula": "CoThI", "space_group": "P-3m1", "property": "relaxed structure and formation energy", "method": {"name": "r²SCAN+rVV10", "program": "our DFT code", "known_error": "On layered crystals in our tests, it missed measured formation enthalpies by 0.08 eV per atom and volumes by 1.9% on average. Its competing phases and elements may have used any of our builds. Put on one zero, their energies agreed within 0.13 meV per atom in nine of ten, but about one magnetic run in fifty ended in another state."}, "notes": ["A learned potential took the relaxation's first steps, and DFT finished it. No distortion of lower symmetry was looked for, except any that an order of spins or orbitals brings, so the crystal may be unstable against one.", "The values with spin–orbit coupling rest on a further run, with no atom moved and the spins started along c. All the others leave it out. In our tests on ThN and ThTe, the coupling raised the formation energy by 0.01 eV per atom in our DFT code, but by 0.06 and 0.03 in VASP.", "The hull is built from a list of measured and predicted phases of these elements, in the same method. Most of those were relaxed by a learned potential and then loosely by DFT, which in a few left the potential's cell as it was.", "In our tests the cohesive energies of 22 transition metals missed by 0.4 eV per atom on average, and a compound carries its elements' errors in proportion.", "In our tests the cohesive energies of Th to Cm missed by up to 1 eV per atom.", "The states at the Fermi level are averaged over about 0.1 eV.", "Thorium has no stable isotope, so this crystal is radioactive.", "Without a U, r²SCAN+rVV10 can turn an insulating oxide or halide with moments into a metal.", "r²SCAN+rVV10 can give a metal moments that are too large, or that the real one lacks, and can choose the wrong order.", "r²SCAN puts the magnetic metals Cr, Fe and Co too low in energy beside many of their compounds, so this crystal's energy above the hull may be too high."], "caution": "Some of these results are doubtful; see the notes after them.", "structure": {"cell": {"a": 3.994, "c": 11.929}, "sites": [["Co", "2d", "1/3", "2/3", 0.0023], ["Th", "2c", 0, 0, 0.1568], ["I", "2d", "1/3", "2/3", 0.355]], "relaxed_in": "r²SCAN+rVV10", "before_relaxation": {"source": "a calculated one from the Alexandria database", "space_group": "P-3m1", "cell": {"a": 4.015, "c": 12.706}, "sites": [["Co", "2d", "1/3", "2/3", 0.0025], ["Th", "2c", 0, 0, 0.1481], ["I", "2d", "1/3", "2/3", 0.3345]]}}, "values": {"formation_energy_eV_per_atom": -0.731, "energy_above_hull_meV_per_atom": 9, "cohesive_energy_eV_per_atom": 5.0, "band_gap_eV": 0.0, "states_at_fermi_level_per_eV_per_atom": 0.24, "unenhanced_sommerfeld_coefficient_mJ_per_K2_per_mol_of_atoms": 0.57, "density_g_per_cm3": 8.42, "volume_Å3_per_atom": 27.47, "magnetic_order": "antiferromagnetic", "kind_of_order_is_decided_in_this_method": true, "net_moment_μB_per_formula_unit": 0.0, "formation_energy_with_spin_orbit_eV_per_atom": -0.734, "band_gap_with_spin_orbit_eV": 0.0, "states_at_fermi_level_with_spin_orbit_per_eV_per_atom": 0.2, "dimensions_of_bonding": 2, "is_polar": false, "nearest_neighbours_Å": {"Co–Co": 2.31, "Co–Th": 2.95, "Th–I": 3.3}, "neighbours": {"Co": "3 Co at 2.31 Å and 6 Th (3 at 2.95 and 3 at 2.99 Å)", "Th": "6 Co (3 at 2.95 and 3 at 2.99 Å), 3 I at 3.30 Å and 7 Th (1 at 3.74 and 6 at 3.99 Å)", "I": "3 Th at 3.30 Å [distorted ITh₃ trigonal pyramid]"}, "lowest_mixture_of_other_formulas": [{"formula": "CoTh2I2", "space_group": "C2/m", "share_of_atoms": 0.833, "formation_energy_eV_per_atom": -0.887, "structure_is_from": "Alexandria"}, {"formula": "Co", "share_of_atoms": 0.167}], "energy_above_that_mixture_meV_per_atom": 9}, "notes_on_the_results": {"notes": ["Through its 3 I, Th shares corners with 6 Th (Th–I–Th 74°). That count leaves out Co.", "The strongest bonds, judged by their lengths, form layers, and the shortest contact between those is I–I at 4.16 Å.", "The formation energy is relative to ferromagnetic fcc Co (lower in r²SCAN+rVV10 than its usual form), fcc Th and solid I₂.", "Another structure of this formula, one from Alexandria in space group C2/m, is level with the crystal, and has nearly the same volume.", "In its magnetic order, a distortion strains the crystal by up to 1.1% and shifts atoms by up to 0.09 Å, which is averaged out in the structure that is given.", "It has no gap, as the valence and conduction bands overlap, by at least 0.23 eV.", "With spin–orbit coupling it has no gap, as the valence and conduction bands overlap by at least 0.10 eV. Without it there is none, as they overlap by at least 0.23 eV. The two overlaps come from different k-points, so a change in them needn't all be the coupling's."]}, "run_times": {"relaxation_and_ground_state": ["The learned potential PET-OMat, first guess at the structure, which DFT may not use (6 atoms): 6 s on 4 vCPUs (AMD EPYC).", "Our DFT code, r²SCAN+rVV10 single point, 9 runs (6 atoms): from 9 s (225 k-points, light settings) to 47 s (225 k-points, spin-polarised, light settings) on 4 vCPUs (Intel Xeon), summing to 3.0 min.", "Our DFT code, r²SCAN+rVV10 single point, 11 runs (spin-polarised, light settings): from 4 s (12 atoms, 144 k-points) to 45 s (24 atoms, 72 k-points) on 16 vCPUs, summing to 3.9 min.", "Our DFT code, r²SCAN+rVV10 relaxation, 14 runs: from 12 s (6 atoms, 243 k-points, 6 steps) to 10 min (24 atoms, 60 k-points, spin-polarised, 13 steps) on 16 vCPUs, summing to 29 min.", "Our DFT code, r²SCAN+rVV10 single point with band energies, 3 runs (12 atoms, 288 k-points, spin-polarised): from 40 s (bands at 42 k-points) to 1.9 min (bands at 230 k-points) on 16 vCPUs, summing to 3.8 min.", "Our DFT code, r²SCAN+rVV10 single point with density of states, 2 runs (12 atoms, 64 k-points, 512-point k-mesh for the density of states, spin-polarised): 49 to 70 s each on 16 vCPUs.", "Our DFT code, r²SCAN+rVV10+SOC single point with density of states, 2 runs (12 atoms, 64 k-points, 512-point k-mesh for the density of states): 13 to 14 min each on 16 vCPUs (Intel Xeon).", "Our DFT code, r²SCAN+rVV10+SOC single point with density of states (12 atoms, 64 k-points, 512-point k-mesh for the density of states): 29 min on 32 vCPUs (Intel Xeon).", "Our DFT code, r²SCAN+rVV10+SOC single point with band energies (12 atoms, 64 k-points, bands at 14 k-points): 82 s on 16 vCPUs (Intel Xeon).", "Our DFT code, r²SCAN+rVV10+SOC single point with band energies (12 atoms, 64 k-points, bands at 14 k-points): 34 min on 16 vCPUs (Intel Xeon).", "Together these used 43 vCPU-hours."]}}